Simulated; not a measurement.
{"formula": "ZnAl2Te4", "space_group": "I-4", "property": "point defect", "of": {"defect": "Te vacancy"}, "method": {"name": "r²SCAN+rVV10 supercell at one k-point, searched from several starting structures in PBEsol, corrected for its size, and set against HSE06's band edges", "program": "VASP 6.6.1, with our DFT code for the band edges and the permittivity, and pydefect 0.10.1 for the correction", "known_error": "Seven anion vacancies' levels were 0.6 eV from measured ones on average; formation energies were 0.5 eV off for Schottky and Frenkel pairs, nearly all in halides, and a like calculation of neutral oxygen vacancies was 0.8 eV off."}, "notes": ["Charges from +2 to −2 were calculated, in a supercell of 56 atoms whose images lie 12.0 Å apart. There, at one mean-value k-point, away from Γ, VASP relaxed 14 defect structures with PBEsol, and then, with r²SCAN+rVV10, the best at each charge that the defect held. A relaxation stops, often at its first step in the second functional, once it is predicted to gain under 4 meV more in the first or 8 meV in the second, and that gain is counted. One that runs out of steps may have up to 50 meV left. The size correction (after Kumagai and Oba) uses a static permittivity of 9.6 to 9.8 by axis.", "The remaining notes are on the crystal's structure and ground state.", "The gap in r²SCAN+rVV10 is typically 20 to 30% too narrow, by our tests.", "With spin–orbit coupling a gap in r²SCAN+rVV10 is usually too narrow, so it needn't be nearer the real one than the gap without."], "caution": "Some of these results are doubtful; see the notes after them.", "values": {"host_band_gap_eV": 2.44, "stable_charges": [2, 0, -2], "further_charges_may_be_stable": true, "transition_levels": [{"charges": "+2/0", "above_valence_band_eV": 0.56, "below_conduction_band_eV": 1.88}, {"charges": "0/-2", "above_valence_band_eV": 1.67, "below_conduction_band_eV": 0.78}], "formation_energy_with_fermi_level_at_valence_band_top_eV": {"+2": 0.82, "+1": 2.15, "0": 1.95, "-1": 3.68, "-2": 5.27}, "formation_energy_with_fermi_level_in_mid_gap_eV": 1.95, "growth_for_these_energies": {"favours_the_defect": "most", "chemical_potentials_from_elements_at_0_K_eV": {"Te": -0.93}, "in_equilibrium_with": ["elemental Al", "solid ZnTe from the Materials Project"]}, "opposite_growth": {"chemical_potentials_from_elements_at_0_K_eV": {"Te": 0.0}, "in_equilibrium_with": ["elemental Te"], "adds_to_formation_energy_eV": 0.93}, "capture_of_a_carrier": {"charge_before": -2, "captures": "hole", "zero_phonon_line_eV": 1.59, "relaxation_energy_eV": 0.38, "mean_phonon_energy_meV": 24, "huang_rhys_factor": null, "classical_barrier_to_nonradiative_capture_eV": 0.95, "emission_peak_if_radiative_eV": 1.21, "emission_width_at_300_K_eV": 0.34}}, "structure": {"cell": {"a": 6, "c": 11.829}, "sites": [["Zn", "2a", 0, 0, 0], ["Al", "2b", 0, 0, 0.5], ["Al", "2c", 0, 0.5, 0.25], ["Te", "8g", 0.2349, 0.2617, 0.6328]], "relaxed_in": "r²SCAN+rVV10", "starting_structure": "a calculated one from the Materials Project"}, "ground_state": {"method": "r²SCAN+rVV10", "program": "our DFT code", "energy_above_hull_meV_per_atom": 0, "magnetic_order": "none"}, "notes_on_the_results": {"notes": ["Aligned by the mean electrostatic potential, HSE06's valence-band top lies 0.26 eV below r²SCAN+rVV10's, and its conduction-band bottom 0.15 eV above r²SCAN+rVV10's, whose gap is 2.04 eV with the supercell's settings. These values leave out spin–orbit coupling, which narrows the ground state's gap by 0.27 eV. Unless it is said below, a deep level stays put while those edges move, so its depth changes by that edge's shift.", "The level (+2/0) takes more than one electron at once (negative U), and there the charge +1 lies 0.77 eV higher. The level (0/−2) takes more than one electron at once, but there the charge −1 lies 0.07 eV higher, so near that a negative U isn't shown.", "At a charge of +2, its 2 nearest Al (at first 2.63 Å away) move about 0.7 Å outwards, and its nearest Zn (at first 2.65 Å away) moves about 0.65 Å outwards. At a charge of 0, its 2 nearest Al (at first 2.63 Å away) move about 0.5 Å inwards, and its nearest Zn (at first 2.65 Å away) moves about 0.65 Å outwards. At a charge of −2, one Zn atom nearby moves 2.3 Å, into the empty site, and then has 2 Al at 2.46 Å.", "At a charge of −2 the defect can capture a hole from the valence-band top, which frees 1.59 eV. The atoms then move, by 7.3 amu^½ Å in mass-weighted distance, and give 0.38 eV to phonons, so the emission peaks at 1.21 eV. Of that relaxation, 0.05 eV is the correction for the cell's size, mostly for the ions' polarisation beyond it. The motion and its forces are only those within the cell. By the forces that set off that motion, the phonons' mean energy is 24 meV, and so the Huang–Rhys factor is 16. That makes the band 0.22 eV wide at half its height in the cold, and 0.34 eV at 300 K. The two states' parabolas cross 0.95 eV up, which is the classical barrier to capture without light. Any error in HSE06's gap passes into these energies. This capture is at the level (−1/−2), 1.59 eV above the valence-band top and 0.85 eV below the conduction-band bottom. That isn't among the levels above, since the state at a charge of −1 misses being stable by 0.07 eV where it comes nearest. In that state, with one unpaired electron and 68% of the atoms' spin on two Al, one Zn and two Te, one Zn atom nearby moves 1.6 Å towards the site, and then has 2 Al at 2.65 to 2.68 Å and 2 Te at 2.92 to 3.06 Å. Stiff modes rule the phonons' mean energy, and far softer ones the atoms' motion, so that Huang–Rhys factor can't be trusted. In our tests in GaN, this method's emission peaks were 0.15 to 0.9 eV too low.", "Only the nearest neighbours are listed, so longer bonds may be left out. HSE06 often makes so wide a gap too narrow, by a few tenths of an eV or, in the widest, by over 2 eV, so levels may lie further from one edge or both than is given, and one just inside the true gap may be missed. The edges' error also passes into the formation energies of charged states, and of those with a shallow or localised carrier."]}, "run_times": {"this_property": ["Our DFT code, r²SCAN single point, 2 runs (7 atoms): 8 s (4×4×4 k-mesh) and 13 s (200 k-points) on 4 vCPUs (AMD EPYC).", "Our DFT code, r²SCAN single point with band energies, 3 runs (7 atoms): from 8 s (5×5×5 k-mesh, bands at 4 k-points) to 15 s (4×4×4 k-mesh, bands at 62 k-points) on 4 vCPUs (AMD EPYC), summing to 37 s.", "Our DFT code, HSE06 single point with band energies (7 atoms, 4×4×4 k-mesh, bands at 2 k-points): 48 s on 16 vCPUs (AMD EPYC).", "Our DFT code, r²SCAN DFPT Γ-point phonons, permittivity and Born charges with their ground state (7 atoms, 75 k-points, 7×7×7 k-mesh for the density and further k-points of its own for the field's response): 44 s on 16 vCPUs (AMD EPYC).", "pydefect, finite-size charge corrections, 16 runs: 2 to 3 s each on 4 vCPUs, summing to 37 s.", "Its runs, timed or not, include those on the perfect crystal, and any on an element, but not those behind its hull of competing phases."]}}